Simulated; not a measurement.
{"formula": "La2MgNiO6", "space_group": "R-3", "property": "point defect", "of": {"defect": "La vacancy"}, "method": {"name": "HSE06 supercell at one k-point, with the atoms held where r²SCAN left them after a search in PBEsol, and corrected for its size", "program": "VASP 6.6.1, with our DFT code for the band gap and the permittivities, and pydefect 0.10.1 for the correction"}, "notes": ["Charges from +1 to −3 were calculated, in a supercell of 80 atoms whose images lie 10.8 Å apart. There, at one mean-value k-point, away from Γ, VASP relaxed 41 defect structures with PBEsol, and then, with r²SCAN, the best at each charge that the defect held. A relaxation stops, often at its first step in the second functional, once it is predicted to gain under 4 meV more in the first or 8 meV in the second, and that gain is counted. One that runs out of steps may have up to 50 meV left. The size correction (after Kumagai and Oba) uses a static permittivity of 22 to 27 by axis.", "VASP then ran HSE06 on six of the defect's structures and on the perfect cell, with the atoms held. Those are the states that were stable in r²SCAN or might become so, and the hybrid hasn't tested any other charge. The valence-band top is the perfect cell's highest level, moved by r²SCAN's step from its k-point to the true top, and the gap of 2.7 eV is HSE06's by our DFT code.", "At a charge of −1 or above, the vacancy's holes can bond the anions around it in many ways. So further starting structures brought those anions together, or moved one towards the empty site. The most promising new structures, if any, were also relaxed in r²SCAN, and count where it finds them clearly lower. A still lower one isn't ruled out. This method has missed carriers that trap themselves on low-spin Co in its oxides, so it may miss one on Ni here, and a level near a band edge may in truth be deeper.", "The host's Ni may turn high-spin beside a defect, which wasn't sought, so lower states may have been missed.", "The remaining notes are on the crystal's structure and ground state.", "The gap in r²SCAN is typically 20 to 30% too narrow, by our tests."], "caution": "Some of these results are doubtful; see the notes after them.", "values": {"host_band_gap_eV": 2.67, "stable_charges": [1, -1, -2, -3], "further_charges_may_be_stable": true, "transition_levels": [{"charges": "+1/-1", "above_valence_band_eV": 0.68, "below_conduction_band_eV": 1.99}, {"charges": "-1/-2", "above_valence_band_eV": 0.93, "below_conduction_band_eV": 1.74}, {"charges": "-2/-3", "above_valence_band_eV": 0.95, "below_conduction_band_eV": 1.73}]}, "structure": {"cell": {"a": 5.474, "c": 13.174}, "sites": [["La", "6c", 0, 0, 0.2508], ["Mg", "3a", 0, 0, 0], ["Ni", "3b", 0, 0, 0.5], ["O", "18f", 0.0152, 0.4572, 0.2475]], "relaxed_in": "r²SCAN", "starting_structure": "a calculated one from the Materials Project"}, "ground_state": {"method": "r²SCAN", "program": "our DFT code", "energy_above_hull_meV_per_atom": 0, "magnetic_order": "none"}, "notes_on_the_results": {"notes": ["A hybrid can put a charge's structures and spins in another order than r²SCAN does, and tends to favour bonds between anions. So any other one that r²SCAN had relaxed was to be repeated too, if by r²SCAN's differences of energy it would come within 0.2 eV of being stable in HSE06, or within 0.8 eV where it has more such bonds than r²SCAN's choice. That added two runs, at a charge of +1 and −1. For the charge of +1, a state with one more such bond and no unpaired electron lies 0.28 eV below the first one that HSE06 ran, and takes its place. r²SCAN had put it 0.34 eV above its own choice. For the charge of −1, a state with one more such bond and no unpaired electron lies 0.50 eV below the first one that HSE06 ran, and takes its place. r²SCAN had put it 0.34 eV above its own choice.", "As the Fermi level rises through the gap, the defect's charge goes from +1 to −1, then −2, then −3. (+1/−1) lies 0.68 eV above the valence-band top and 1.99 eV below the conduction-band bottom. It takes more than one electron at once (negative U), and there the charge 0 lies 0.24 eV higher. (−1/−2) lies 0.93 eV above the valence-band top and 1.74 eV below the conduction-band bottom. (−2/−3) lies 0.95 eV above the valence-band top and 1.73 eV below the conduction-band bottom.", "Counting from the valence-band top, the study from r²SCAN's energies, in the same gap, has (+1/−1) at 0.57 eV; (−1/−2) at 0.93 eV; (−2/−3) at 1.03 eV. Not all of that study's levels are settled.", "At a charge of −3, its 9 nearest O (at first 2.46 to 2.74 Å away) move about 0.15 Å outwards. At a charge of −2, with one unpaired electron and 72% of the atoms' spin on one O, its 9 nearest O (at first 2.46 to 2.74 Å away) move about 0.15 Å outwards. At a charge of −1, its 9 nearest O (at first 2.46 to 2.74 Å away) move by up to 0.2 Å outwards and 0.6 Å inwards, and two O have formed a bond of 1.46 Å. At a charge of +1, its 9 nearest O (at first 2.46 to 2.74 Å away) move by up to 0.3 Å outwards and 0.6 Å inwards, and 4 atoms have between them formed 2 O–O bonds of 1.45 Å.", "At a charge of −2, HSE06 leaves a force of 1.3 eV/Å, net of any in the perfect cell, on an atom, so that state might gain up to some tenths of an eV by relaxing.", "The study in r²SCAN has these doubts, which the hybrid hasn't tested. With the Fermi level at the valence-band top, Mg on La's site and a distant vacancy of Mg together cost 0.7 eV less, so there this vacancy may turn into such a pair.", "The charge −2 is stable by only 0.01 eV, which is within this method's error, so it may not be stable at all. In such a compound of Ni, HSE06's gap may be too wide as well as too narrow, and the levels' depths err with it."], "on_the_method": {"known_error": "This sort of defect wasn't checked systematically, but donors' levels deeper than 0.1 eV were 0.3 eV from measured ones on average, and anion vacancies' 0.5 eV."}}, "run_times": {"this_property": ["Our DFT code, r²SCAN single point (10 atoms, 98 k-points): 15 s on 4 vCPUs (Intel Xeon).", "Our DFT code, HSE06 single point with band energies (10 atoms, 98 k-points, bands at 1 k-point): 42 s on 16 vCPUs (Intel Xeon).", "Our DFT code, r²SCAN single point with band energies (10 atoms, 162 k-points, bands at 4 k-points): 8 s on 4 vCPUs (Intel Xeon).", "Our DFT code, r²SCAN DFPT Γ-point phonons, permittivity and Born charges with their ground state (10 atoms, 5×5×5 k-mesh, further k-points of its own for the field's response): 14 s on 16 vCPUs (AMD EPYC).", "pydefect, finite-size charge corrections, 60 runs: 1 to 5 s each on 4 vCPUs, summing to 2.6 min.", "Its runs, timed or not, include those on the perfect crystal, and the semilocal search for the defect's structures."]}}